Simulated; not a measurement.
{"formula": "K3Ta2AsS11", "space_group": "Cc", "property": "a calculation that gave no result", "of": "the gap's shift by zero-point motion and by warming, and its slope", "method": {"name": "the gap with temperature, starting from the crystal as relaxed in r²SCAN", "program": "Our DFT code for the ground state", "settings": {"functional": "PBEsol"}, "in_general": "Second-order perturbation theory (Allen, Heine and Cardona, non-adiabatic) shifts the ground state's band edges by PBEsol's or r²SCAN's harmonic phonons, corrected for long polar waves. Thermal expansion comes from a learned potential, which relaxes the crystal itself, and its effect from the ground state's method. Anharmonicity, spin–orbit coupling and excitons are omitted. PBE's zero-point shifts mostly lie within 25% of measured ones (Miglio and others, 2020), and slopes are usually too gentle. A run that names no functional takes r²SCAN where the tool allows that for the crystal, and otherwise PBEsol. In our tests on 15 crystals, r²SCAN's zero-point shifts were 40% over measured ones at the median. PBEsol's shifts are ABINIT's or Quantum ESPRESSO 7.5's, with our own pseudopotentials. r²SCAN's are VASP's, from displaced supercells. Our scripts join the sums and work out α, the expansion, supercells' force constants and, outside ABINIT, the longest waves."}, "notes": ["Its times may leave out other runs that it had begun."], "structure": {"cell": {"a": 14.444, "b": 12.679, "c": 9.607, "beta": 99.81}, "sites": [["K", "4a", 0, 0.0661, 0], ["K", "4a", 0.1236, 0.413, 0.7592], ["K", "4a", 0.2455, 0.0709, 0.6598], ["Ta", "4a", 0.1998, 0.23, 0.2801], ["Ta", "4a", 0.3892, 0.2914, 0.098], ["As", "4a", 0.4626, 0.1496, 0.8344], ["S", "4a", 0.0368, 0.1667, 0.6865], ["S", "4a", 0.0974, 0.3024, 0.0721], ["S", "4a", 0.1176, 0.3488, 0.4263], ["S", "4a", 0.1327, 0.0803, 0.3324], ["S", "4a", 0.2048, 0.2047, 0.0263], ["S", "4a", 0.3028, 0.4562, 0.0386], ["S", "4a", 0.3077, 0.4066, 0.2444], ["S", "4a", 0.3315, 0.2506, 0.4795], ["S", "4a", 0.3668, 0.1666, 0.3103], ["S", "4a", 0.4001, 0.3104, 0.844], ["S", "4a", 0.4066, 0.0993, 0.0324]], "relaxed_in": "r²SCAN", "starting_structure": "a measured one from the Crystallography Open Database"}, "notes_on_the_results": {"notes": ["On the meshes that this cell's shape and symmetry call for, the gap with temperature could outlast the 20 hours that a run is given here."]}}